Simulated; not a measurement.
{"formula": "HgIn2S4", "space_group": "Fd-3m", "property": "band gap under pressure", "method": {"name": "r²SCAN, from cells of slightly less and more volume with the shape and atoms relaxed, at 0 K", "program": "dft", "known_error": "In our tests of r²SCAN on nine mostly stiff crystals without moments, the gap's dE/d ln V was on average 1.0 eV from the measured one and its dE/dP 7 meV per GPa, though a soft crystal's error per GPa can be many times that."}, "notes": ["The slopes leave out spin–orbit coupling, which can change them."], "caution": "The crystal's structure or ground state is in some doubt; see the notes after the results.", "values": {"gap_slope_with_pressure_meV_per_GPa": 73.1, "gap_slope_with_log_volume_eV": -5.29, "least_direct_gap_slope_with_log_volume_eV": -6.06, "hydrostatic_bulk_modulus_GPa": 72.4}, "structure": {"origin_choice": 2, "cell": {"a": 10.943}, "sites": [["Hg", "8a", 0.125, 0.125, 0.125], ["In", "16d", 0.5, 0.5, 0.5], ["S", "32e", 0.2601, 0.2601, 0.2601]], "relaxed_in": "r²SCAN", "starting_structure": "a measured one from the Crystallography Open Database"}, "ground_state": {"method": "r²SCAN", "program": "dft", "energy_above_hull_meV_per_atom": 0, "band_gap_eV": 0.93, "band_gap_with_spin_orbit_eV": 0.93, "magnetic_order": "none"}, "notes_on_the_results": {"notes": ["With 2% less and more volume (steps of 0.02 in ln V), and the shape and atoms relaxed, the pressure changes by +1.52 and −1.38 GPa, which is a bulk modulus of 72.4 GPa.", "The r²SCAN gap changes by +106 meV when squeezed and by −106 meV when stretched, so dE/d ln V is −5.29 eV and dE/dP is 73.1 meV per GPa.", "The least direct gap changes by +117 meV when squeezed and by −126 meV when stretched, so its dE/d ln V is −6.06 eV and its dE/dP is 83.8 meV per GPa.", "The remaining notes are on the crystal's structure and ground state.", "Learned potentials relaxed some other structures of this formula and put them higher, and DFT didn't calculate them, so one may still be lower.", "Without spin–orbit coupling, a narrow gap in r²SCAN of a compound of Sb, Te, Hg or Tl can be too wide as well as too narrow."]}, "run_times": {"this_property": ["r²SCAN relaxation in a fixed cell, 3 runs (14 atoms, 5×5×5 k-mesh): from 5 s (1 step) to 9 s (3 steps) on 16 vCPUs (AMD EPYC), summing to 20 s.", "r²SCAN single point with band energies, 3 runs (14 atoms, bands at 10 k-points): from 9 s (3×3×3 k-mesh) to 10 s (4×4×4 k-mesh) on 4 vCPUs (AMD EPYC), summing to 29 s.", "Together these used 7.3 vCPU-minutes."]}}